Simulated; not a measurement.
{"formula": "C10H18O4Sn2", "space_group": "P-1", "property": "electric field gradients and quadrupole couplings", "method": {"name": "r²SCAN+rVV10", "program": "dft", "known_error": "In our tests on 74 crystals, 83 quadrupole couplings of various elements lay typically 10% from the measured ones, and within 25% four times in five, though small ones can be far off."}, "notes": ["The gradients are for atoms at rest. Vzz is the tensor's principal value of largest size. A coupling is the size of eQVzz/h, for the isotope's tabulated quadrupole moment Q (Stone, IAEA, INDC(NDS)-0833, 2021). A site's number counts its element's sites in the structure's order.", "Spin–orbit coupling is left out, which can move the gradients at and beside Sn. In our tests it moved some heavy elements' by next to nothing, and Bi's in Bi₂Se₃ by over half.", "Our tests had no ²H. Where water or a CH₃, NH₃ or NH₄ group turns, a measured coupling is an average, and can be far smaller.", "The remaining notes are on the crystal's structure and ground state.", "The gap in r²SCAN+rVV10 is typically 20 to 30% too narrow, by our tests."], "caution": "Some of these results are doubtful; see the notes after them.", "structure": {"cell": {"a": 6.52, "b": 10.048, "c": 10.996, "alpha": 105.17, "beta": 102.02, "gamma": 90.57}, "sites": [["Sn", "2i", 0.0693, 0.2432, 0.2646], ["Sn", "2i", 0.4358, 0.2569, 0.7883], ["H", "2i", 0.0771, -0.0286, 0.156], ["H", "2i", 0.0533, 0.3545, 0.7195], ["H", "2i", 0.1746, 0.0647, 0.0603], ["H", "2i", 0.1841, 0.4968, 0.4266], ["H", "2i", 0.2054, 0.8192, 0.2887], ["H", "2i", 0.2351, 0.4094, 0.6396], ["H", "2i", 0.2523, 0.7526, 0.6163], ["H", "2i", 0.244, 0.4939, 0.8046], ["H", "2i", 0.3273, 0.471, 0.3017], ["H", "2i", 0.339, 0.0476, 0.2058], ["H", "2i", 0.3344, 0.8536, 0.7787], ["H", "2i", 0.3275, 0.6703, 0.7421], ["H", "2i", 0.3881, 0.2756, 0.0309], ["H", "2i", 0.3784, 0.7642, 0.4121], ["H", "2i", 0.4024, 0.3922, 0.4307], ["H", "2i", 0.3632, 0.7866, 0.9887], ["H", "2i", 0.4052, 0.0999, 0.9466], ["H", "2i", 0.418, 0.9326, 0.393], ["C", "2i", 0.0106, 0.5858, 0.9649], ["C", "2i", 0.0737, 0.0779, 0.4753], ["C", "2i", 0.0899, 0.033, 0.593], ["C", "2i", 0.1504, 0.5262, 0.0571], ["C", "2i", 0.1787, 0.0592, 0.1582], ["C", "2i", 0.2138, 0.3953, 0.7313], ["C", "2i", 0.2707, 0.4234, 0.3678], ["C", "2i", 0.2507, 0.7577, 0.7165], ["C", "2i", 0.3673, 0.8251, 0.3424], ["C", "2i", 0.4703, 0.2056, 0.9666], ["O", "2i", 0.0262, 0.6898, 0.924], ["O", "2i", 0.1662, 0.1728, 0.4488], ["O", "2i", 0.196, 0.0721, 0.7065], ["O", "2i", 0.3323, 0.5529, 0.1261]], "relaxed_in": "r²SCAN+rVV10", "starting_structure": "a calculated one from the Materials Cloud three-dimensional crystals database, as copied in the data set Massive Atomic Diversity"}, "values": {"sites": {"Sn1": {"Vzz_1e21_V_per_m2": 53.4, "asymmetry": 0.06}, "Sn2": {"Vzz_1e21_V_per_m2": 51.9, "asymmetry": 0.09}, "H1": {"Vzz_1e21_V_per_m2": 2.87, "asymmetry": 0.04, "isotope": "2H", "quadrupole_coupling_size_MHz": 0.198, "highest_NQR_line_MHz": 0.15}, "H2": {"Vzz_1e21_V_per_m2": 2.91, "asymmetry": 0.03, "isotope": "2H", "quadrupole_coupling_size_MHz": 0.201, "highest_NQR_line_MHz": 0.152}, "H3": {"Vzz_1e21_V_per_m2": 2.94, "asymmetry": 0.03, "isotope": "2H", "quadrupole_coupling_size_MHz": 0.203, "highest_NQR_line_MHz": 0.154}, "H4": {"Vzz_1e21_V_per_m2": 2.89, "asymmetry": 0.02, "isotope": "2H", "quadrupole_coupling_size_MHz": 0.2, "highest_NQR_line_MHz": 0.151}, "H5": {"Vzz_1e21_V_per_m2": 2.9, "asymmetry": 0.03, "isotope": "2H", "quadrupole_coupling_size_MHz": 0.201, "highest_NQR_line_MHz": 0.152}, "H6": {"Vzz_1e21_V_per_m2": 2.89, "asymmetry": 0.02, "isotope": "2H", "quadrupole_coupling_size_MHz": 0.2, "highest_NQR_line_MHz": 0.151}, "H7": {"Vzz_1e21_V_per_m2": 2.89, "asymmetry": 0.02, "isotope": "2H", "quadrupole_coupling_size_MHz": 0.2, "highest_NQR_line_MHz": 0.151}, "H8": {"Vzz_1e21_V_per_m2": 2.92, "asymmetry": 0.04, "isotope": "2H", "quadrupole_coupling_size_MHz": 0.202, "highest_NQR_line_MHz": 0.153}, "H9": {"Vzz_1e21_V_per_m2": 2.81, "asymmetry": 0.03, "isotope": "2H", "quadrupole_coupling_size_MHz": 0.194, "highest_NQR_line_MHz": 0.147}, "H10": {"Vzz_1e21_V_per_m2": 2.92, "asymmetry": 0.02, "isotope": "2H", "quadrupole_coupling_size_MHz": 0.202, "highest_NQR_line_MHz": 0.152}, "H11": {"Vzz_1e21_V_per_m2": 2.93, "asymmetry": 0.02, "isotope": "2H", "quadrupole_coupling_size_MHz": 0.202, "highest_NQR_line_MHz": 0.153}, "H12": {"Vzz_1e21_V_per_m2": 2.93, "asymmetry": 0.02, "isotope": "2H", "quadrupole_coupling_size_MHz": 0.202, "highest_NQR_line_MHz": 0.153}, "H13": {"Vzz_1e21_V_per_m2": 2.89, "asymmetry": 0.01, "isotope": "2H", "quadrupole_coupling_size_MHz": 0.2, "highest_NQR_line_MHz": 0.15}, "H14": {"Vzz_1e21_V_per_m2": 2.9, "asymmetry": 0.02, "isotope": "2H", "quadrupole_coupling_size_MHz": 0.201, "highest_NQR_line_MHz": 0.151}, "H15": {"Vzz_1e21_V_per_m2": 2.9, "asymmetry": 0.02, "isotope": "2H", "quadrupole_coupling_size_MHz": 0.201, "highest_NQR_line_MHz": 0.152}, "H16": {"Vzz_1e21_V_per_m2": 2.82, "asymmetry": 0.02, "isotope": "2H", "quadrupole_coupling_size_MHz": 0.195, "highest_NQR_line_MHz": 0.147}, "H17": {"Vzz_1e21_V_per_m2": 2.91, "asymmetry": 0.03, "isotope": "2H", "quadrupole_coupling_size_MHz": 0.201, "highest_NQR_line_MHz": 0.152}, "H18": {"Vzz_1e21_V_per_m2": 2.9, "asymmetry": 0.02, "isotope": "2H", "quadrupole_coupling_size_MHz": 0.2, "highest_NQR_line_MHz": 0.151}, "C1": {"Vzz_1e21_V_per_m2": 3.38, "asymmetry": 0.56}, "C2": {"Vzz_1e21_V_per_m2": 3.38, "asymmetry": 0.53}, "C3": {"Vzz_1e21_V_per_m2": 3.39, "asymmetry": 0.54}, "C4": {"Vzz_1e21_V_per_m2": 3.39, "asymmetry": 0.56}, "C5": {"Vzz_1e21_V_per_m2": 0.42, "asymmetry": 0.64}, "C6": {"Vzz_1e21_V_per_m2": 0.188, "asymmetry": 0.8}, "C7": {"Vzz_1e21_V_per_m2": -0.47, "asymmetry": 0.83}, "C8": {"Vzz_1e21_V_per_m2": 0.39, "asymmetry": 0.69}, "C9": {"Vzz_1e21_V_per_m2": 0.113, "asymmetry": 0.61}, "C10": {"Vzz_1e21_V_per_m2": 0.54, "asymmetry": 0.9}, "O1": {"Vzz_1e21_V_per_m2": -12.9, "asymmetry": 0.73, "Vzz_axis": "at 86° to its shortest bond (to C)", "isotope": "17O", "quadrupole_coupling_size_MHz": 8.01, "highest_NQR_line_MHz": 2.22}, "O2": {"Vzz_1e21_V_per_m2": -11.1, "asymmetry": 0.85, "Vzz_axis": "at 84° to its shortest bond (to C)", "isotope": "17O", "quadrupole_coupling_size_MHz": 6.86, "highest_NQR_line_MHz": 1.86}, "O3": {"Vzz_1e21_V_per_m2": -10.9, "asymmetry": 0.88, "Vzz_axis": "at 84° to its shortest bond (to C)", "isotope": "17O", "quadrupole_coupling_size_MHz": 6.73, "highest_NQR_line_MHz": 1.82}, "O4": {"Vzz_1e21_V_per_m2": -12.1, "asymmetry": 0.79, "Vzz_axis": "at 85° to its shortest bond (to C)", "isotope": "17O", "quadrupole_coupling_size_MHz": 7.49, "highest_NQR_line_MHz": 2.05}}}, "ground_state": {"method": "r²SCAN+rVV10", "program": "dft", "energy_above_hull_meV_per_atom": 236, "magnetic_order": "none"}, "notes_on_the_results": {"notes": ["By Löwdin's projections, O1's p orbital along the axis of Vzz holds 1.82 electrons, and the two across it 1.51 each on average; O2's p orbital along the axis of Vzz holds 1.79 electrons, and the two across it 1.51 each on average; O4's p orbital along the axis of Vzz holds 1.81 electrons, and the two across it 1.51 each on average. These counts move charge from anions to cations, so they compare only between sites with like neighbours, and to about 0.03 electron. In our tests such counts followed large changes of a gradient, but not always those of about 10%.", "Where the asymmetry is near 1, Vzz's sign and axis say little.", "The remaining notes are on the crystal's structure and ground state.", "The crystal's relaxation moved far from the starting structure."]}, "run_times": {"this_property": ["r²SCAN+rVV10 single point with electric field gradients (68 atoms, 60 k-points): 24 s on 16 vCPUs (AMD EPYC).", "r²SCAN+rVV10 single point (68 atoms, 60 k-points): 43 s on 16 vCPUs (AMD EPYC).", "Together these used 18 vCPU-minutes."]}}